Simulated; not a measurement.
{"property": "capture of carriers at a defect's level", "host": "bixbyite In₂O₃", "formula": "In2O3", "space_group": "Ia-3", "defect": "N on a site of O next to Si on a site of In", "symbol": "N_O–Si_In", "level": "(+1/0)", "lies_on": "site 2 of In's 2 kinds (6 O at a mean 2.19 Å in the crystal)", "method": "Every value is calculated by DFT, and not measured, in our plane-wave PAW DFT code. Each is under its method's name: the screened hybrid HSE06; DD-r²SCAN, which is r²SCAN with a share of 1/ε∞ = 0.232 of unscreened exact exchange; the middle-range hybrid HISS; or plain r²SCAN, whose gap is too narrow. The cell has 160 sites, on r²SCAN's lattice, with one mean-value k-point and smooth cutoffs centred on 510 eV (HSE06 and HISS) and 540 eV (DD-r²SCAN and r²SCAN). Each charge's start came from a search of many sites, shapes and spins in r²SCAN and HSE06, on an earlier build. HSE06 relaxed those starts. To find two states that a downhill path joins, one charge's structure is then given the other charge and relaxed. Each method relaxed both states at those spins, and followed each along the line through the minima, with closed shells kept unpolarised. Lower electronic states were searched for at both minima's structures, and not at the other points. The points take a looser SCF tolerance than the default, which moved a test's energy by under 0.2 meV. Where the carrier leaves its orbital on the defect, the difference of the two curves is extended as a straight line. Levels have Kumagai and Oba's correction (Phys. Rev. B 89, 195205), and count from that method's own band edges. The ions beyond the cell are added, as a second vibration that a point charge displaces, to the relaxation energies, Huang–Rhys factors, light, barriers and cross-sections. Cross-sections follow Alkauskas, Yan and Van de Walle (Phys. Rev. B 90, 075202), on each method's anharmonic curves. All take HSE06's electron–phonon coupling with the bands within 26 meV of the edge, uncorrected for the cell's charge, and a point charge's Sommerfeld factor at HSE06's harmonic mean mass. That analysis is by our own code. There is no spin–orbit coupling, dispersion term, vibrational entropy or narrowing of the gap by vibrations.", "lab_check": {"result": "This kind missed most of the marks that were set before it was compared with measurements. Only its levels passed. The figures are HSE06's, mostly for Si, Ge and GaN, and no gate oxide or silicon nitride was checked.", "levels": "Passed in HSE06 and DD-r²SCAN, and missed in the other two. 55 of 57 were found, and missed by 0.13 eV on average (10% of the gap), and by up to 0.67. DD-r²SCAN's missed by 0.13, HISS's by 0.18 and r²SCAN's by 0.28. Differences within a host missed by 0.14 eV, which is 90% of their mean size, though those over 0.2 eV had the right sign in 93% of pairs. The only three in oxides (Ga₂O₃ and ZnO) were all about 0.4 eV too shallow (34 to 71% of their depth). HSE06's gaps of GaN and AlN are 8% too narrow, and the other hybrids' 5 to 16% too wide. Oxides' gaps may be further off.", "relaxation_energies": "Missed. 20 were too large by 0.17 eV on average (53% of the measured mean), as an offset and not a factor, and the other hybrids' were larger still. In GaN about 0.07 eV of that comes from how the measured ones are defined. Changes within a host were good to 28%, and those over 0.1 eV had the right sign in 96% of pairs. Ten phonon energies were 37% too low, largely as they leave out the ions beyond the cell.", "light": "Missed. All 16 energies were too low, by 0.45 eV on average (17%; DD-r²SCAN's missed by 12% and HISS's by 11%) and by up to 1.3 in ZnO, though changes over 0.2 eV within a host all had the right sign. Ten widths in GaN were within 11% on average, but their order was unreliable.", "cross_sections": "Missed badly. 30 of 44 got a value. The 16 that release under three times their relaxation energy were off by a median factor of 10, and by up to 10⁵. The other 14 were off by a median factor of about 6,000, and by up to 10¹⁰ or more, nearly all too low, as were all 7 at attractive centres.", "barriers": "Missed. The cross-sections' own had a value for only 11, which missed by 0.02 eV on average, or as much as their size. Of the 16 classical barriers on the curves, 8 were under 0.1 eV, and the rest were 0.12 to 2.3 eV. So a high barrier or a small cross-section here doesn't show that the real capture is slow."}, "known_error": "A random sample, of 69 levels of 25 defects, was repeated in HSE06 in a cell about twice as large, at one k-point. In gaps over 2 eV the levels moved by 0.3% of the gap on average, the relaxation energies by 1.5% of their mean and the barriers by 5% of theirs. In narrower gaps those were 1.3%, 7% and 27%, the last mostly in a few cases. Cross-sections typically moved under twofold, but at worst by over 10⁵ (in Ge). By the later, fuller set of those repeats, about one in nine distances between the minima, and one in seven Huang–Rhys factors, moved by 10% or more. Searching 26 crossings in all coordinates changed their barriers by about 20% of their mean, and lowered 5 by over 0.1 eV. In a small cell, VASP's HSE06 repeated 172 sums of the two relaxation energies to 0.3% of their mean in the wider gaps, and to 0.5% in the narrower. In one more it ended in another electronic state, and was 55% higher. A barrier that rests on an extended curve is rough. Searching 61 defects again, with three times the random moves, found a lower state at 7 of their 183 stable charges (4%).", "definitions": "Q is the mass-weighted distance along the straight line from the higher charge's minimum (x = 0) to the lower's (x = 1). A charge's relaxation energy is its energy at the other's structure above its own minimum. Its phonon energy is from the cell's curvature along Q about that minimum, and its Huang–Rhys factor counts the phonons in its relaxation. A barrier on the curves is the least classical energy at which the two states meet, with the carrier at its band's edge. Tunnelling or a crossing off the line can make a real activation energy far lower, and a repulsive centre's field adds to it. Marcus's is (released − λ)²/4λ, for the mean relaxation energy λ, where the two are within twofold. A capture is inverted if it releases more than the final charge's relaxation energy. Light's energies are vertical ones, between the level and that band's edge. They're given where they lie in the gap and both charges keep the carrier on the defect, and don't show that it glows. A width is at half height, for a Gaussian. It takes one vibration along the line for all those in the cell, and so is narrower than they would give wherever soft and stiff ones both take part. A cross-section is for direct capture by many phonons alone, into one final structure, and is the coefficient over √(3kT/m), with the density-of-states mass. It leaves out capture through excited or hydrogen-like states, other vibrations, Auger capture and light, so a real one can be far larger. The carrier is taken to be in its band, though many oxides trap holes by themselves. A host's atom between the sites, with an empty site beside it, has sometimes just swung aside by about 1 Å, with its bonds whole. A small v is a vacancy.", "notes_with_values_in_HSE06_unless_they_name_another_method": ["In this host HSE06 traps a hole with no defect, about 0.12 eV from its band's edge. So a defect binds one only by as much as its level is deeper than that.", "Some of these results are doubtful; see the notes after them."], "band_gap_eV": {"HSE06": 2.6, "DD-r²SCAN": 3.52, "HISS": 3.55, "r²SCAN": 1.67}, "level_above_valence_band_eV": {"HSE06": 2.15, "DD-r²SCAN": 2.88, "HISS": 2.94, "r²SCAN": 1.42}, "distance_between_the_minima_u½Å": {"HSE06": 4.29, "DD-r²SCAN": 4.32, "HISS": 4.36, "r²SCAN": 4.27}, "longest_move_of_an_atom_Å": {"HSE06": 0.59, "DD-r²SCAN": 0.59, "HISS": 0.59, "r²SCAN": 0.59}, "part_of_each_relaxation_energy_from_ions_beyond_the_cell_eV": 0.22, "states": [{"charge": 1, "net_spin_μB": 1, "structure_in_HSE06": "One N lies 0.36 Å from a 4-fold site of O, with 3 In at 2.08 to 2.14 Å. One Si lies 0.37 Å from a 6-fold site of In, with 4 O at 1.68 to 1.69 Å. Those two atoms are 2.82 Å apart.", "relaxation_energy_eV": {"HSE06": 1.57, "DD-r²SCAN": 1.84, "HISS": 2.04, "r²SCAN": 1.26}, "phonon_energy_meV": {"HSE06": 35, "DD-r²SCAN": 37, "HISS": 37, "r²SCAN": 34}, "Huang_Rhys_factor": {"HSE06": 42.0, "DD-r²SCAN": 47.0, "HISS": 52.0, "r²SCAN": 34.0}}, {"charge": 0, "net_spin_μB": 0, "structure_in_HSE06": "One N lies on a 4-fold site of O, with 1 Si at 1.91 Å, 3 In at 2.11 to 2.15 Å and 3 O at 2.53 to 2.59 Å. One Si lies on a 6-fold site of In, with 4 O at 1.73 to 1.88 Å and 1 N at 1.91 Å. Those two atoms are 1.91 Å apart.", "relaxation_energy_eV": {"HSE06": 1.4, "DD-r²SCAN": 1.42, "HISS": 1.48, "r²SCAN": 1.19}, "phonon_energy_meV": {"HSE06": 46, "DD-r²SCAN": 46, "HISS": 46, "r²SCAN": 46}, "Huang_Rhys_factor": {"HSE06": 29.0, "DD-r²SCAN": 29.0, "HISS": 30.0, "r²SCAN": 24.0}}], "electron_capture": {"reaction": "N_O–Si_In(+1) + e⁻ → N_O–Si_In(0)", "centre": "attractive", "energy_released_eV": {"HSE06": 0.46, "DD-r²SCAN": 0.64, "HISS": 0.61, "r²SCAN": 0.25}, "Marcus's_barrier_eV": {"HSE06": 0.18, "DD-r²SCAN": 0.15, "HISS": 0.19, "r²SCAN": 0.19}, "absorbed_light_that_frees_the_carrier_eV": {"HSE06": 2.03, "DD-r²SCAN": 2.47, "HISS": 2.65, "r²SCAN": 1.51}, "doubts_on_the_cross_section": "An attractive centre often captures much faster through its hydrogen-like states.", "direct_multiphonon_cross_section_at_300_K_cm²": {"HSE06": 4.9e-20, "DD-r²SCAN": 8.7e-19, "HISS": 2.9e-19, "r²SCAN": 5.5e-21}, "its_range_among_the_hybrids_in_decades": 1.2, "in_HSE06": {"coupling_eV_per_u½Å": 0.02, "coupling_taken_at": "N_O–Si_In(+1)", "Sommerfeld_factor_at_300_K": 7.3, "coefficient_at_300_K_cm³_per_s": 1.2e-12, "cross_section_cm²": {"150 K": 1.1e-23, "450 K": 1.2e-18}, "its_activation_energy_near_300_K_eV": 0.25}}, "hole_capture": {"reaction": "N_O–Si_In(0) + h⁺ → N_O–Si_In(+1)", "centre": "neutral", "energy_released_eV": {"HSE06": 2.15, "DD-r²SCAN": 2.88, "HISS": 2.94, "r²SCAN": 1.42}, "barrier_rests_on_an_extended_curve_in": "HSE06, DD-r²SCAN, HISS and r²SCAN", "barrier_on_the_curves_eV": {"HSE06": 0.0, "DD-r²SCAN": "0.1 to 0.3, by where the extension begins", "r²SCAN": 0.04}, "Marcus's_barrier_eV": {"HSE06": 0.07, "DD-r²SCAN": 0.24, "HISS": 0.2, "r²SCAN": 0.01}, "emitted_light_eV": {"HSE06": 0.58, "DD-r²SCAN": 1.04, "HISS": 0.89, "r²SCAN": 0.16}, "direct_multiphonon_cross_section_at_300_K_cm²": {"HSE06": 4.7e-15, "HISS": 3.7e-16, "r²SCAN": 1.5e-15}, "its_range_among_the_hybrids_in_decades": 1.1, "in_HSE06": {"coupling_eV_per_u½Å": 0.0068, "coupling_taken_at": "N_O–Si_In(+1)", "Sommerfeld_factor_at_300_K": 1.0, "coefficient_at_300_K_cm³_per_s": 2.5e-08, "cross_section_cm²": {"150 K": 7.2e-15, "450 K": 3.5e-15}, "its_activation_energy_near_300_K_eV": -0.02}}, "agreement_between_methods": {"the_level_lies": {"in the gap's upper half": "HSE06, DD-r²SCAN, HISS and r²SCAN"}, "the_lower_barrier_on_the_curves_is": {"the hole's": "HSE06, HISS and r²SCAN"}, "the_electron's_capture_is": {"not inverted": "HSE06, DD-r²SCAN, HISS and r²SCAN"}, "the_hole's_capture_is": {"inverted": "HSE06, DD-r²SCAN, HISS and r²SCAN"}, "range_of_λ_among_the_hybrids_as_percent_of_its_mean": 17}, "atoms_in_HSE06": {"orbital_that_takes_the_carrier": "By Löwdin's projections at x = 0.4 and one k-point, which can make like atoms differ, it has 68% on N1 (mostly p) and 6% on O1 (mostly p), and 2% on the half of the atoms that is furthest from the defect.", "bonds_and_near_distances_that_change_most_Å_from_+1_to_0": ["N1–Si1 2.824 → 1.911", "O2–Si1 1.677 → 1.877", "In5–O3 2.454 → 2.254", "O1–In6 2.479 → 2.288", "O1–In4 2.523 → 2.350", "O1–Si1 1.676 → 1.799"], "columns": "atom | place at x = 0, in Å from the defect's middle | move to x = 1, in Å | moments at x = 0 and 1, in μB | Bader charges likewise", "nearest_atoms": ["N1 | 0.71 0.87 -0.85 | -0.28 -0.34 0.40 | 0.80 0.00 | -1.11 -1.70", "Si1 | -0.71 -0.87 0.85 | 0.15 0.22 -0.19 | 0.01 0.00 | 3.26 3.22", "O1 | -1.76 -0.07 -0.18 | -0.25 0.01 -0.03 | 0.04 0.00 | -1.54 -1.49", "O2 | -1.68 -1.92 1.74 | 0.03 0.11 -0.07 | 0.00 0.00 | -1.52 -1.43", "O3 | 0.38 -0.07 1.83 | 0.01 -0.04 0.20 | 0.02 0.00 | -1.54 -1.50", "O4 | 0.25 -1.93 -0.05 | -0.01 -0.09 0.01 | 0.01 0.00 | -1.52 -1.51", "In1 | -0.98 1.71 -1.72 | 0.06 -0.08 0.07 | 0.02 0.00 | 1.92 1.88", "In2 | 1.84 1.73 0.73 | -0.05 -0.04 -0.01 | 0.02 0.00 | 1.91 1.87", "In3 | 1.89 -0.82 -1.41 | -0.05 0.03 0.03 | 0.02 0.00 | 1.93 1.89", "O5 | -2.11 0.82 2.46 | -0.01 0.10 0.00 | 0.00 0.00 | -1.30 -1.30", "O6 | 0.53 2.72 -2.90 | 0.01 -0.06 0.06 | 0.02 0.00 | -1.31 -1.32", "O7 | 3.36 0.37 -0.14 | -0.01 0.00 -0.01 | 0.00 0.00 | -1.31 -1.32", "In4 | -3.20 1.69 0.92 | 0.00 -0.02 -0.06 | 0.00 0.00 | 1.97 1.97", "In5 | 1.79 -0.89 3.67 | -0.03 0.01 -0.02 | 0.00 0.00 | 1.96 1.97", "In6 | -3.19 -0.89 -2.03 | 0.01 0.02 0.03 | 0.00 0.00 | 1.96 1.97"]}, "curves_in_HSE06": {"columns": "x | Q in u½Å | the cell's energy in eV above its own minimum, of N_O–Si_In(+1) | of N_O–Si_In(0). Brackets mark a point that the curve leaves out, as one charge's electrons are changing their state there or before it, and a dash one that wasn't obtained.", "points": ["-0.90 | -3.84 | 2.614 | (4.159)", "-0.67 | -2.88 | 1.414 | (2.978)", "-0.45 | -1.94 | 0.616 | (2.146)", "-0.24 | -1.02 | 0.163 | 1.587", "0.00 | 0.00 | 0.000 | 1.176", "0.20 | 0.86 | 0.101 | 0.915", "0.40 | 1.72 | 0.378 | 0.657", "0.60 | 2.57 | 0.779 | 0.383", "0.80 | 3.43 | (1.197) | 0.128", "1.00 | 4.29 | (1.348) | 0.000", "1.23 | 5.26 | (1.889) | 0.323", "1.30 | 5.57 | (2.256) | 0.628", "1.41 | 6.05 | (3.188) | 1.464", "1.51 | 6.46 | (4.485) | 2.683"]}, "host_crystal": {"primitive_cell_Å": ["5.0785 5.0785 5.0785", "5.0785 -5.0785 -5.0785", "-5.0785 5.0785 -5.0785"], "supercell_matrix": [[-1, 1, 0], [-1, -1, -2], [-1, -2, -1]], "nearest_image_Å": 14.4, "means_over_directions_in_r²SCAN": {"optical_permittivity": 4.31, "static_permittivity": 10.5, "mean_longitudinal_optical_phonon_meV": 70}, "masses_of_one_band_and_valley_in_HSE06": {"electron": {"density_of_states": 0.22, "harmonic_mean": 0.22}, "hole": {"density_of_states": 5.0, "harmonic_mean": 4.4}}}, "notes_on_the_results": {"notes_with_values_in_HSE06_unless_they_name_another_method": ["N_O–Si_In(+1) is never the lowest charge (a negative U), by at least 0.04 eV: +2 and 0 are equal at 1.88 eV from the valence band's edge.", "This N_O–Si_In(0) lies 0.31 eV above the lowest that was found at that charge, and so is metastable. The level between the two charges' lowest states is at 1.84 eV from the valence band's edge.", "At the other charge's structure N_O–Si_In(0) has a lower electronic state than the one whose values are given: by 0.30 eV in HSE06 (net spin 0 μB), 0.38 eV in DD-r²SCAN (net spin 0 μB), 0.27 eV in HISS (net spin 0 μB) and 0.22 eV in r²SCAN (net spin 0 μB).", "In HSE06, DD-r²SCAN, HISS and r²SCAN the carrier changes its orbital on the defect between the minima. The curves keep to one orbital, so barriers beyond that change are less sure."]}, "run_times": ["HSE06 relaxation and search for lower electronic states in our DFT code, 4 runs (160 atoms): 22 to 39 s each on one H100.", "HSE06 in our DFT code: both charges' relaxations, the points of both curves, and the searches for lower electronic states (160 atoms): 293 s on one H100.", "HSE06 relaxation of the perfect supercell, and band edges in the primitive cell, in our DFT code (160 atoms): 18 s on one H200.", "HSE06 electron–phonon couplings with the band edges in our DFT code (160 atoms): 228 s on one H100.", "DD-r²SCAN in our DFT code: both charges' relaxations, the points of both curves, and the searches for lower electronic states (160 atoms): 347 s on one H100.", "DD-r²SCAN relaxation of the perfect supercell, and band edges in the primitive cell, in our DFT code (160 atoms): 17 s on one H100.", "HISS in our DFT code: both charges' relaxations, the points of both curves, and the searches for lower electronic states (160 atoms): 384 s on one H100.", "HISS relaxation of the perfect supercell, and band edges in the primitive cell, in our DFT code (160 atoms): 38 s on one H200.", "r²SCAN in our DFT code: both charges' relaxations, the points of both curves, and the searches for lower electronic states (160 atoms): 1,194 s on 32 vCPUs (Intel Xeon 6975P-C).", "r²SCAN relaxation of the perfect supercell, and band edges in the primitive cell, in our DFT code (160 atoms): 28 s on 32 vCPUs (AMD EPYC)."]}